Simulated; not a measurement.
{"subject": "A step of wet etching: the Si–Si bond of SiH(OSiH₃)₂–SiH₃, attacked in water by H₃O⁺ (hydrolysis), with 3 further water molecules", "context": "The cluster is a free molecule that stands for one site of silicon's native oxide, with no lattice to hold it. The etchant is met in acid baths. Clusters and etchants are crossed systematically, so this needn't be a workable etch, and one step's rate isn't a film's etch rate.", "cluster_smiles": "[SiH3]O[SiH:1](O[SiH3])[SiH3:2]", "etchant_smiles": "[OH3+:3]", "numbered_atoms": "1 is the centre, 2 leaves it, and 3 or an atom like it attacks. Protons on N, O, S and halogens are free to move, so the names are of the starting forms.", "total_charge": 1, "method": {"search": "A learned potential (OrbMol-v2), with a correction for the solvent that we fitted to DFT, searched at random for the complexes, intermediates and saddles, with protons passing directly or by way of the other molecules. It kept only paths on which the named etchant breaks the named bond, though a water may bind the centre too, and which leave the cluster's other bonds whole. So an attack by another of the molecules, on another bond or on a capping group may be faster. Most of that search ran on a quicker network that we taught to copy the potential, which then refined the lowest. All structures are closed shells, so no path by way of radicals, or of the solid's own electrons and holes, was searched.", "structures_and_vibrations": "B3LYP-D4 in PySCF, in a C-PCM continuum of water with SMD's radii (but at least 2 Å for metals), then converged the lowest candidates, followed each saddle downhill to both its ends by relaxations in short steps, and gave the vibrations, by differences of its forces. Its basis is def2-SVP on H to F, and def2-TZVP on heavier atoms without the main groups' f functions, with diffuse functions on N, chalcogens and halogens. Every structure, vibration and energy here is from DFT or beyond. ", "energies": "Final energies are single points by PySCF, in the def2-TZVPD basis with density fitting, in SMD's continuum of water at 25 °C, with SMD18's radii for Br and I and at least 2 Å for each metal. Elements past Kr have def2's scalar-relativistic core potentials, and there is no other relativity, no spin–orbit coupling and no counterpoise correction. The second continuum is C-PCM, with 1.2 times the van der Waals radii (1.32 Å for H, and at least 2.4 Å for metals) and no surface tensions. The values in a vacuum are on the same structures. There most ions with two or more negative charges don't bind their last electrons, which only the basis holds in. CCSD(T) is a composite estimate of its basis limit in a vacuum, with ωB97M-V's solvation energy added: Hartree–Fock in quadruple zeta, MP2's correlation extrapolated from triple and quadruple zeta (both by PySCF), and Psi4's DLPNO-CCSD(T) less its local MP2 in triple zeta, with its normal cut-offs, but for a tight one on pairs and looser ones on triples. The bases are jun-cc-pV(n+d)Z for H, B to F and Al to Cl, cc-pwCVnZ for the d block, and aug-cc-pwCVnZ less its highest diffuse shell for the heavier p block, with core potentials from Cu on. The d block's outer cores and the heavier p block's d shells are correlated, and other cores are frozen. On 14 small reactions of ours, the local approximation was 0.014 eV (0.6% of their mean size) from canonical CCSD(T) on average, and at most 0.04 eV (3%), and bound every complex a little too weakly.", "charges_and_bond_orders": "Charges, Wiberg's bond orders (both in intrinsic atomic orbitals) and frontier levels are ωB97M-V's in SMD. Atoms are numbered by their lines in that point's own structure, and angles are in degrees.", "free_energies": "A free energy adds to each method's energy the zero-point and thermal terms of a rigid rotor and harmonic oscillator, with Grimme's free-rotor entropy for soft modes, at 1 mol/L. Each state is the lowest arrangement that was found for it, with no symmetry number or entropy of conformers, so values are for one bond. Changes of conformer and of hydrogen bonds, the moves of protons away from an intermediate's centre or within the reactants' and products' complexes, and a metal's uptake of water are all taken to be fast.", "barriers_and_rates": "The barrier is the largest rise in free energy along the path, from the separate reactants, their complex, or any intermediate that is reached before that rise's top. B3LYP-D4, with estimated thermal terms, judges which minima off the path are so reached. But where such a minimum seemed deep enough to raise the barrier, and its way in lay within about 30 kJ/mol of that top, ωB97M-V at 25 °C settles it for all methods. Every method's barrier is along the path that is lowest by ωB97M-V, which needn't be its own lowest. Rates are Eyring's, with no tunnelling or recrossing. The continuum is that of pure water at 25 °C at every temperature, which is a rough stand-in for a hot or concentrated bath, and its own entropy is counted in the energy. Bringing molecules together costs a gas's entropy here, so a barrier from the separate reactants probably grows too fast with temperature, by roughly 15 kJ/mol in 100 K, and these rates give no reliable activation energy."}, "known_errors": "These calculations missed their check against measurements, in every method. On 31 measured rates of molecules in water, ωB97M-V's barriers are 13 kJ/mol (17%) off on average, which is over a hundredfold in rate. It orders 49 of 53 clearly different pairs of molecules' rates rightly, but its differences are about as far off as the measured ones are large. Against 19 etch rates of Si, Ge and their compounds, each taken as one site's barrier, it's 27 kJ/mol (30%) off, and orders only 16 of 21 clear pairs rightly, so it doesn't predict selectivities. Its 22 activation energies are 30 kJ/mol (51%) too low on average. No molecule tested an oxidation, fluoride's attack on Si, or any bond of Si or Ge but Si–O, and nothing tested HfO₂, ZrO₂, a low-k film or any III–V compound but AlN. For Si–Si and Si–H bonds, ωB97M-V's barriers are 4 kJ/mol (5%) off on average against five etch rates of silicon, in baths with no oxidant. H₃O⁺ has to stay beside the bond, and one of its own few waters attacks, so its barrier is probably higher than in a bath. Water's own path also runs in such a bath, so a barrier above water's doesn't mean that this etchant slows the step. In our own tests, three new searches in place of the one, with an earlier and less thorough way of following them up, moved 102 barriers by 4 kJ/mol (6%) on average, 13 of them by over 10, and by at most 26. Converging and vibrating the structures again in a triple-zeta basis on every atom moved 21 smaller cases' barriers by 1.2 kJ/mol (1.4%) on average, and by at most 4. The forces leave out the grid's response. Adding it, on a finer grid, moved 34 structures' free energies by 0.3 kJ/mol on average (0.4% of a typical barrier), and by at most 3.", "separate_reactants": {"about": "The zero of every level is the cluster alone at 1 mol/L, and the etchant together with its waters at 1 mol/L, each in the continuum.", "cluster": {"centre": "Si3", "centre's_charge": 1.24, "centre's_neighbours": [{"atoms": "Si3–Si4", "group": "SiH₃, which leaves", "length_ang": 2.351, "bond_order": 0.93, "charge": 0.31}, {"atoms": "Si3–O2", "group": "O(Si)", "length_ang": 1.641, "bond_order": 0.73, "charge": -1.01, "hydrogen_bonds_accepted": 0, "angle_from_the_leaving_atom": 110}, {"atoms": "Si3–O5", "group": "O(Si)", "length_ang": 1.641, "bond_order": 0.73, "charge": -1.01, "hydrogen_bonds_accepted": 0, "angle_from_the_leaving_atom": 110}, {"atoms": "Si3–H10", "group": "H", "length_ang": 1.479, "bond_order": 0.88, "charge": -0.18, "angle_from_the_leaving_atom": 114}], "highest_filled_eV": -9.711, "lowest_empty_eV": 0.897}, "etchant_with_its_waters": {"molecules": "H₃O⁺ + 3 H₂O", "highest_filled_eV": -12.24, "imaginary_modes_counted_as_real_per_cm": ["30i"]}}, "mechanism": "direct: no adduct of the new group was found to lie on the path", "lowest_path_found": [{"point": "the reactants' complex", "molecules": "Si₄H₁₀O₂ + H₃O⁺ + 3 H₂O", "free_energy_at_25_C_kJ_per_mol": {"ωB97M-V": 44.5, "PBE0-D3(BJ)": 39.2, "r²SCAN-D4": 42.3, "LC-ωPBE-D3(BJ)": 42.9, "ωB97M-V in C-PCM": 49.6}, "energy_without_thermal_terms_by_ωB97M-V_kJ_per_mol": -27.6, "centre": "Si3", "centre's_charge": 1.19, "centre's_neighbours": [{"atoms": "Si3–Si6", "group": "SiH₃, which leaves", "length_ang": 2.351, "bond_order": 0.94, "charge": 0.33}, {"atoms": "Si3–O2", "group": "O(Si)", "length_ang": 1.656, "bond_order": 0.71, "charge": -1.0, "hydrogen_bonds_accepted": 1, "angle_from_the_leaving_atom": 110}, {"atoms": "Si3–O4", "group": "O(Si)", "length_ang": 1.655, "bond_order": 0.72, "charge": -1.0, "hydrogen_bonds_accepted": 1, "angle_from_the_leaving_atom": 111}, {"atoms": "Si3–H14", "group": "H", "length_ang": 1.476, "bond_order": 0.89, "charge": -0.16, "angle_from_the_leaving_atom": 115}]}, {"point": "saddle 1", "what": "Between the two ends of its descents, Si3–O8 forms, Si3–Si6 breaks, H24 moves from O8 to O9 and H29 moves from O10 to Si6.", "unstable_mode_per_cm": "233i", "that_mode_mostly_changes": ["Si6–H29", "Si3–Si6"], "free_energy_at_25_C_kJ_per_mol": {"ωB97M-V": 158.8, "PBE0-D3(BJ)": 158.3, "r²SCAN-D4": 149.2, "LC-ωPBE-D3(BJ)": 168.9, "ωB97M-V in C-PCM": 168.2}, "energy_without_thermal_terms_by_ωB97M-V_kJ_per_mol": 92.0, "centre": "Si3", "centre's_charge": 1.55, "centre's_neighbours": [{"atoms": "Si3–Si6", "group": "SiH₃, which leaves", "length_ang": 2.95, "bond_order": 0.31, "charge": -0.1}, {"atoms": "Si3–O2", "group": "O(Si)", "length_ang": 1.614, "bond_order": 0.74, "charge": -1.01, "hydrogen_bonds_accepted": 0, "angle_from_the_leaving_atom": 91}, {"atoms": "Si3–O4", "group": "O(Si)", "length_ang": 1.621, "bond_order": 0.75, "charge": -1.0, "hydrogen_bonds_accepted": 0, "angle_from_the_leaving_atom": 90}, {"atoms": "Si3–O8", "group": "OH₂", "length_ang": 1.801, "bond_order": 0.48, "charge": -0.7, "hydrogen_bonds_accepted": 0, "angle_from_the_leaving_atom": 169}, {"atoms": "Si3–H14", "group": "H", "length_ang": 1.464, "bond_order": 0.84, "charge": -0.17, "angle_from_the_leaving_atom": 72}], "other_changing_bonds": [{"atoms": "Si6–H29", "length_ang": 2.143, "bond_order": 0.23}, {"atoms": "O8–H24", "length_ang": 1.069, "bond_order": 0.58}, {"atoms": "O9–H24", "length_ang": 1.426, "bond_order": 0.25}, {"atoms": "O10–H29", "length_ang": 1.067, "bond_order": 0.6}]}, {"point": "the products' complex", "molecules": "Si₃H₈O₃ + SiH₄ + H₃O⁺ + 2 H₂O", "energy_without_thermal_terms_by_ωB97M-V_kJ_per_mol": -139.9, "centre": "Si3", "centre's_charge": 1.7, "centre's_neighbours": [{"atoms": "Si3–Si6", "group": "SiH₄, which leaves", "length_ang": 4.2, "bond_order": 0, "charge": 0.57}, {"atoms": "Si3–O2", "group": "O(Si)", "length_ang": 1.621, "bond_order": 0.75, "charge": -1.01, "hydrogen_bonds_accepted": 0}, {"atoms": "Si3–O4", "group": "O(Si)", "length_ang": 1.623, "bond_order": 0.74, "charge": -1.01, "hydrogen_bonds_accepted": 0}, {"atoms": "Si3–O8", "group": "OH", "length_ang": 1.644, "bond_order": 0.71, "charge": -0.87, "hydrogen_bonds_accepted": 1}, {"atoms": "Si3–H14", "group": "H", "length_ang": 1.467, "bond_order": 0.84, "charge": -0.2}]}], "barrier": {"range_over_the_methods_kJ_per_mol": 19.7, "that_range_as_percent_of_ωB97M-V's_barrier": 12, "by_ωB97M-V_it_runs": "from the separate reactants to saddle 1", "its_parts_by_ωB97M-V_kJ_per_mol": {"energy_in_a_vacuum": 134.7, "the_continuum": -42.7, "zero_point_energy": 3.9, "thermal_enthalpy": -5.7, "minus_T_times_entropy": 68.6}, "the_same_rise_by_the_structures'_B3LYP-D4_kJ_per_mol": 174.1}, "rates": [{"celsius": 25, "barrier_by_ωB97M-V_kJ_per_mol": 158.8, "log10_of_the_rate_per_second_with_1_mol_per_L_of_etchant": {"ωB97M-V": -15.0, "PBE0-D3(BJ)": -14.9, "r²SCAN-D4": -13.3, "LC-ωPBE-D3(BJ)": -16.8, "ωB97M-V in C-PCM": -16.7}, "log10_of_the_dilute_rate_constant_from_the_separate_reactants_by_ωB97M-V_L_per_mol_s": -15.0}, {"celsius": 80, "barrier_by_ωB97M-V_kJ_per_mol": 170.7, "log10_of_the_rate_per_second_with_1_mol_per_L_of_etchant": {"ωB97M-V": -12.4, "PBE0-D3(BJ)": -12.3, "r²SCAN-D4": -11.0, "LC-ωPBE-D3(BJ)": -13.9, "ωB97M-V in C-PCM": -13.8}}, {"celsius": 160, "barrier_by_ωB97M-V_kJ_per_mol": 187.7, "log10_of_the_rate_per_second_with_1_mol_per_L_of_etchant": {"ωB97M-V": -9.7, "PBE0-D3(BJ)": -9.6, "r²SCAN-D4": -8.5, "LC-ωPBE-D3(BJ)": -10.9, "ωB97M-V in C-PCM": -10.8}}], "another_path": {"mechanism": "direct: no adduct of the new group was found to lie on the path", "points": ["the reactants' complex", {"point": "saddle 2", "what": "Between the two ends of its descents, Si3–O10 forms, Si3–Si6 breaks and H29 moves from O10 to O8.", "unstable_mode_per_cm": "125i", "that_mode_mostly_changes": ["Si3–Si6", "O10–H29"], "free_energy_at_25_C_kJ_per_mol": {"ωB97M-V": 159.0, "PBE0-D3(BJ)": 158.3, "r²SCAN-D4": 156.4, "LC-ωPBE-D3(BJ)": 173.6, "ωB97M-V in C-PCM": 187.0}, "energy_without_thermal_terms_by_ωB97M-V_kJ_per_mol": 83.8, "centre": "Si3", "centre's_charge": 1.56, "centre's_neighbours": [{"atoms": "Si3–Si6", "group": "SiH₃, which leaves", "length_ang": 2.973, "bond_order": 0.3, "charge": -0.13}, {"atoms": "Si3–O2", "group": "O(Si)", "length_ang": 1.639, "bond_order": 0.72, "charge": -1.01, "hydrogen_bonds_accepted": 0, "angle_from_the_leaving_atom": 88}, {"atoms": "Si3–O4", "group": "O(Si)", "length_ang": 1.635, "bond_order": 0.73, "charge": -1.01, "hydrogen_bonds_accepted": 0, "angle_from_the_leaving_atom": 91}, {"atoms": "Si3–O10", "group": "OH", "length_ang": 1.725, "bond_order": 0.58, "charge": -0.82, "hydrogen_bonds_accepted": 1, "angle_from_the_leaving_atom": 163}, {"atoms": "Si3–H14", "group": "H", "length_ang": 1.467, "bond_order": 0.82, "charge": -0.2, "angle_from_the_leaving_atom": 68}], "other_changing_bonds": [{"atoms": "O8–H29", "length_ang": 1.092, "bond_order": 0.54}, {"atoms": "O10–H29", "length_ang": 1.365, "bond_order": 0.28}]}, {"point": "intermediate 1", "what": "an intermediate with the bond broken and a new group on the centre", "molecules": "Si₃H₈O₃ + SiH₃⁻ + 2 H₃O⁺ + H₂O", "free_energy_at_25_C_kJ_per_mol": {"ωB97M-V": 139.1, "PBE0-D3(BJ)": 136.3, "r²SCAN-D4": 129.1, "LC-ωPBE-D3(BJ)": 153.4, "ωB97M-V in C-PCM": 166.7}, "energy_without_thermal_terms_by_ωB97M-V_kJ_per_mol": 65.2, "centre": "Si3", "centre's_charge": 1.68, "centre's_neighbours": [{"atoms": "Si3–Si6", "group": "SiH₃, which leaves", "length_ang": 3.962, "bond_order": 0, "charge": -0.22}, {"atoms": "Si3–O2", "group": "O(Si)", "length_ang": 1.657, "bond_order": 0.68, "charge": -0.99, "hydrogen_bonds_accepted": 1, "angle_from_the_leaving_atom": 73}, {"atoms": "Si3–O4", "group": "O(Si)", "length_ang": 1.616, "bond_order": 0.76, "charge": -1.01, "hydrogen_bonds_accepted": 0, "angle_from_the_leaving_atom": 87}, {"atoms": "Si3–O9", "group": "OH", "length_ang": 1.646, "bond_order": 0.73, "charge": -0.86, "hydrogen_bonds_accepted": 1, "angle_from_the_leaving_atom": 52}, {"atoms": "Si3–H14", "group": "H", "length_ang": 1.464, "bond_order": 0.86, "charge": -0.18, "angle_from_the_leaving_atom": 159}]}, {"point": "saddle 3", "what": "Between the two ends of its descents, H21 moves from O7 to O8, H25 moves from O8 to Si6 and H29 moves from O10 to O8.", "unstable_mode_per_cm": "641i", "that_mode_mostly_changes": ["O7–H21", "O8–H21"], "free_energy_at_25_C_kJ_per_mol": {"ωB97M-V": 133.4, "PBE0-D3(BJ)": 128.6, "r²SCAN-D4": 119.2, "LC-ωPBE-D3(BJ)": 145.5, "ωB97M-V in C-PCM": 160.3}, "energy_without_thermal_terms_by_ωB97M-V_kJ_per_mol": 68.2, "note": "By ωB97M-V, with the thermal terms, it lies under a neighbouring minimum, and so is no barrier from that side.", "centre": "Si3", "centre's_charge": 1.68, "centre's_neighbours": [{"atoms": "Si3–Si6", "group": "SiH₃, which leaves", "length_ang": 4.038, "bond_order": 0, "charge": -0.18}, {"atoms": "Si3–O2", "group": "O(Si)", "length_ang": 1.646, "bond_order": 0.7, "charge": -1.0, "hydrogen_bonds_accepted": 1, "angle_from_the_leaving_atom": 72}, {"atoms": "Si3–O4", "group": "O(Si)", "length_ang": 1.616, "bond_order": 0.76, "charge": -1.01, "hydrogen_bonds_accepted": 0, "angle_from_the_leaving_atom": 89}, {"atoms": "Si3–O9", "group": "OH", "length_ang": 1.653, "bond_order": 0.72, "charge": -0.84, "hydrogen_bonds_accepted": 1, "angle_from_the_leaving_atom": 52}, {"atoms": "Si3–H14", "group": "H", "length_ang": 1.463, "bond_order": 0.86, "charge": -0.18, "angle_from_the_leaving_atom": 157}], "other_changing_bonds": [{"atoms": "Si6–H25", "length_ang": 2.159, "bond_order": 0.27}, {"atoms": "O7–H21", "length_ang": 1.214, "bond_order": 0.41}, {"atoms": "O8–H21", "length_ang": 1.205, "bond_order": 0.42}, {"atoms": "O8–H25", "length_ang": 1.065, "bond_order": 0.6}]}, "the products' complex"], "barrier_at_25_C_kJ_per_mol": {"ωB97M-V": 159.0, "PBE0-D3(BJ)": 158.3, "r²SCAN-D4": 156.4, "LC-ωPBE-D3(BJ)": 173.6, "ωB97M-V in C-PCM": 187.0}}, "net_reaction": {"about": "That bond's reaction with the neutral reagent, between separate molecules in the continuum with no explicit water, each at 1 mol/L but for water, which is pure. Against eight measured equilibria, ωB97M-V's net reactions are 28 kJ/mol (109%) too favourable for the four in which HF replaces a borate's OH, and 6 (47%) off on average for the rest.", "smiles": "O + [SiH3]O[SiH]([SiH3])O[SiH3] >> O[SiH](O[SiH3])O[SiH3] + [SiH4]", "free_energy_at_25_C_kJ_per_mol": {"ωB97M-V": -132.9, "PBE0-D3(BJ)": -111.3, "r²SCAN-D4": -126.8, "LC-ωPBE-D3(BJ)": -117.4, "CCSD(T)": -127.8, "ωB97M-V in C-PCM": -136.9}, "energy_without_thermal_terms_by_ωB97M-V_kJ_per_mol": -119.0}, "other_saddles_or_held_points": {"about": "These are the structures' own B3LYP-D4 energies, with no thermal terms, above the reactants' complex. None is on the paths above.", "list": [{"between": ["the reactants' complex", "an adduct"], "is_a_saddle": true, "energy_kJ_per_mol": 113.5, "changing_bonds_ang": ["O–H 1.04", "Si–O 1.99", "Si–O 2.26", "O–H 1.48"]}, {"between": ["an adduct", "an adduct"], "is_a_saddle": true, "energy_kJ_per_mol": 114.3, "changing_bonds_ang": ["O–H 1.06", "O–H 1.17", "O–H 1.44", "O–H 1.25"]}, {"between": ["an adduct", "an adduct"], "is_a_saddle": true, "energy_kJ_per_mol": 127.7, "changing_bonds_ang": ["O–H 1.28", "O–H 1.15"]}, {"between": ["the products' complex", "an adduct"], "is_a_saddle": true, "energy_kJ_per_mol": 129.3, "changing_bonds_ang": ["Si–Si 3.14", "O–H 1.04", "O–H 1.49"]}, {"between": ["an adduct", "an adduct"], "is_a_saddle": true, "energy_kJ_per_mol": 138.4, "changing_bonds_ang": ["Si–O 2.56"]}]}, "starts_in_the_search": 8041, "series": ["SiH–SiH₃, with SiH₃ or OSiH₃ on the centre, in which what changes is the number of OSiH₃ groups on the centre", "SiH(OSiH₃)₂–SiH₃ with each etchant"], "structures_ang": {"the separate cluster": ["Si -0.130 -2.521 0.706", "O -0.187 -1.541 -0.617", "Si -0.222 -0.019 -1.230", "Si -2.047 1.151 -0.322", "O 1.175 0.759 -0.861", "Si 2.127 1.476 0.278", "H 1.213 -2.439 1.330", "H -1.158 -2.097 1.688", "H -0.397 -3.907 0.261", "H -0.267 -0.149 -2.703", "H -3.322 0.463 -0.657", "H -2.097 2.537 -0.858", "H -1.918 1.218 1.158", "H 3.106 2.340 -0.419", "H 1.288 2.294 1.187", "H 2.836 0.436 1.060"], "the reactants' complex": ["Si -0.699 -2.456 0.027", "O 0.254 -1.254 0.677", "Si 1.548 -0.313 0.252", "O 1.068 0.767 -0.907", "Si 0.763 0.851 -2.542", "Si 3.297 -1.670 -0.541", "O -2.996 0.365 -0.461", "O -1.950 1.716 1.473", "O -0.900 -0.063 2.997", "O -0.023 3.051 0.427", "H 0.057 -3.730 0.039", "H -1.054 -2.096 -1.365", "H -1.906 -2.561 0.873", "H 1.881 0.488 1.447", "H 1.246 2.162 -3.025", "H -0.697 0.728 -2.758", "H 1.476 -0.257 -3.219", "H 2.782 -2.593 -1.586", "H 4.377 -0.830 -1.118", "H 3.842 -2.470 0.586", "H -3.871 0.693 -0.728", "H -1.556 1.018 2.115", "H -2.457 0.400 -1.268", "H -2.372 1.205 0.695", "H -1.174 2.270 1.092", "H -1.553 -0.624 3.445", "H -0.472 -0.641 2.332", "H 0.573 3.470 1.068", "H 0.515 2.371 -0.027"], "saddle 1": ["Si 0.412 1.377 -2.498", "O 0.199 1.071 -0.893", "Si -0.615 1.084 0.501", "O -0.353 -0.127 1.545", "Si -0.968 -1.386 2.421", "Si -2.825 -0.430 -0.734", "O 2.181 -1.223 -0.030", "O 0.520 2.263 1.253", "O 2.828 1.401 0.899", "O 0.001 -1.797 -1.256", "H 1.718 0.803 -2.891", "H 0.406 2.841 -2.721", "H -0.679 0.742 -3.273", "H -1.846 1.863 0.643", "H -1.383 -2.478 1.511", "H 0.113 -1.855 3.315", "H -2.127 -0.923 3.217", "H -3.676 -0.396 0.512", "H -3.372 0.733 -1.522", "H -3.423 -1.607 -1.472", "H 2.244 -1.741 0.791", "H 0.864 -1.568 -0.728", "H 2.913 -1.546 -0.584", "H 1.541 1.971 1.130", "H 0.376 2.514 2.183", "H 3.305 1.895 0.212", "H 2.695 0.496 0.532", "H -0.201 -2.742 -1.119", "H -0.849 -1.235 -0.943"], "the products' complex": ["Si 0.839 -0.933 -3.063", "O -0.608 -1.116 -2.292", "Si -1.589 -0.915 -1.018", "O -1.391 -2.092 0.081", "Si -0.609 -3.433 0.640", "Si 1.970 -0.240 1.108", "O 0.077 3.507 1.271", "O -1.196 0.535 -0.349", "O -1.526 1.433 2.131", "O 0.147 2.592 -1.034", "H 0.576 -0.868 -4.518", "H 1.709 -2.092 -2.757", "H 1.493 0.319 -2.611", "H -2.982 -0.925 -1.477", "H 0.352 -3.914 -0.380", "H -1.619 -4.480 0.919", "H 0.111 -3.087 1.887", "H 1.597 -1.207 0.048", "H 2.196 1.092 0.499", "H 3.218 -0.704 1.762", "H -0.468 2.811 1.715", "H 0.195 3.038 -0.060", "H 0.938 3.497 1.720", "H -1.407 0.776 0.596", "H 0.886 -0.161 2.114", "H -1.158 0.847 2.813", "H -2.422 1.655 2.435", "H 1.049 2.335 -1.300", "H -0.379 1.726 -0.880"], "saddle 2": ["Si -0.028 -2.186 1.821", "O 0.752 -0.902 1.134", "Si 0.475 0.668 0.755", "O 0.159 1.631 2.038", "Si -1.043 1.931 3.133", "Si -2.411 0.005 0.487", "O -0.458 -1.831 -2.040", "O 3.001 0.825 -1.850", "O 0.912 -0.056 -3.242", "O 2.091 1.163 0.407", "H -0.678 -1.804 3.095", "H 1.027 -3.193 2.095", "H -1.026 -2.780 0.904", "H -0.038 1.022 -0.573", "H -0.459 2.883 4.109", "H -1.454 0.699 3.841", "H -2.218 2.563 2.490", "H -2.356 -0.804 -0.825", "H -3.057 1.238 -0.122", "H -3.653 -0.670 1.047", "H -1.214 -1.400 -1.537", "H -0.851 -2.437 -2.697", "H 0.086 -1.097 -2.541", "H 3.292 1.678 -2.221", "H 2.238 0.494 -2.419", "H 0.344 0.716 -3.423", "H 1.180 -0.388 -4.117", "H 2.769 1.042 1.091", "H 2.618 0.991 -0.841"], "intermediate 1": ["Si 1.598 -0.244 -2.395", "O 0.890 -0.948 -1.041", "Si 1.242 -1.061 0.574", "O 2.553 -0.164 0.873", "Si 3.252 1.237 1.406", "Si -0.708 2.351 0.077", "O -1.655 -1.585 -1.636", "O -2.938 -0.139 -0.037", "O -0.067 -0.519 1.412", "O -2.293 -1.546 2.021", "H 2.694 0.649 -1.971", "H 0.534 0.507 -3.094", "H 2.113 -1.333 -3.255", "H 1.468 -2.461 0.940", "H 3.678 2.040 0.239", "H 4.430 0.869 2.224", "H 2.280 1.996 2.224", "H -0.642 3.564 0.982", "H 0.729 2.331 -0.418", "H -1.362 2.980 -1.139", "H -2.251 -0.990 -1.001", "H -0.694 -1.409 -1.408", "H -1.838 -2.526 -1.453", "H -3.798 0.222 -0.315", "H -2.310 0.645 0.109", "H -0.457 0.369 1.075", "H -1.311 -1.256 1.872", "H -2.361 -2.508 1.872", "H -2.774 -1.069 1.261"], "saddle 3": ["Si 1.578 -0.203 -2.399", "O 0.944 -0.951 -1.041", "Si 1.274 -1.069 0.567", "O 2.578 -0.175 0.903", "Si 3.280 1.218 1.452", "Si -0.805 2.340 -0.032", "O -1.718 -1.614 -1.615", "O -2.867 -0.128 -0.092", "O -0.048 -0.524 1.397", "O -2.257 -1.540 2.057", "H 2.713 0.656 -2.006", "H 0.494 0.596 -3.009", "H 2.024 -1.261 -3.333", "H 1.483 -2.467 0.947", "H 3.651 2.063 0.295", "H 4.492 0.840 2.214", "H 2.330 1.939 2.329", "H -0.871 3.522 0.909", "H 0.693 2.270 -0.266", "H -1.229 2.995 -1.328", "H -2.338 -0.876 -0.875", "H -0.758 -1.475 -1.428", "H -1.911 -2.542 -1.397", "H -3.709 0.218 -0.441", "H -2.197 0.691 0.031", "H -0.459 0.324 1.040", "H -1.276 -1.251 1.878", "H -2.331 -2.506 1.930", "H -2.760 -1.088 1.314"]}, "run_times": ["search by a learned potential (OrbMol-v2) plus a model of solvation (29 atoms): 866 s on 32 vCPUs (AMD EPYC).", "convergence of saddles, with the descents to their ends, by B3LYP-D4 in C-PCM water, in PySCF, 10 runs (29 atoms): 532 to 1,674 s each on 8 vCPUs (AMD EPYC, Intel Xeon).", "relaxation of the lowest candidates by B3LYP-D4 in C-PCM water, in PySCF, 4 runs (29 atoms): 189 to 1,444 s each on 8 vCPUs (AMD EPYC, Intel Xeon).", "vibrations by B3LYP-D4 in C-PCM water, in PySCF, 6 runs (29 atoms): 597 to 1,359 s each on 32 vCPUs (AMD EPYC, Intel Xeon).", "def2-TZVPD single points in PySCF, in four functionals in SMD water, and in ωB97M-V also in C-PCM and a vacuum, 15 runs (3 to 29 atoms): 18 to 1,326 s each on 4 vCPUs (AMD EPYC, Intel Xeon).", "search by a learned potential (OrbMol-v2) plus a model of solvation, 3 runs (13 to 16 atoms): 121 to 310 s each on 16 vCPUs (AMD EPYC).", "relaxation of the lowest candidates by B3LYP-D4 in C-PCM water, in PySCF, 5 runs (3 to 16 atoms): 15 to 212 s each on 4 vCPUs (AMD EPYC).", "vibrations by B3LYP-D4 in C-PCM water, in PySCF, 2 runs (14 to 16 atoms): 137 to 169 s each on 16 vCPUs (AMD EPYC).", "vibrations by B3LYP-D4 in C-PCM water, in PySCF, 3 runs (3 to 13 atoms): 7 to 149 s each on 4 vCPUs (AMD EPYC, Intel Xeon).", "search by a learned potential (OrbMol-v2) plus a model of solvation, 2 runs (3 to 5 atoms): 10 to 16 s each on 4 vCPUs (AMD EPYC)."]}